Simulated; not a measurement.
{"formula": "SrTi4O8", "space_group": "C2/m", "property": "refractive index and optical absorption", "method": {"name": "r²SCAN+U by independent particles, moved to HSE06's gap, without excitons, local fields, phonons or spin–orbit coupling", "program": "dft", "known_error": "We have no test on magnets, and in our tests on 54 other crystals with direct gaps over 1.2 eV, it missed the refractive index measured below the gap by 3% on average."}, "notes": ["In a magnet one shift for all transitions is crude, and those within an ion's own shell, which colour many such crystals, are missing.", "HSE06 can hold up moments and open a false gap in a compound that is really a metal, as many with one d electron or a mixed valence are.", "The onsets share the error of HSE06's gap. In our tests on seven magnetic oxides of Ti or V, HSE06's gap was 0.9 to 2.2 eV wider than the measured one.", "The remaining notes are on the crystal's structure and ground state.", "r²SCAN+U can choose the wrong magnetic order, or give one to a crystal that really has none.", "A U can give moments to a compound with one d electron that really has none, as it does the metal SrVO₃, and VO₂, whose ions really pair.", "With a U, an order of the d orbitals can distort a crystal far more than it really does."], "caution": "The crystal's structure or ground state is in some doubt; see the notes after the results.", "structure": {"cell": {"a": 10.42, "b": 5.98, "c": 6.841, "beta": 119.35}, "sites": [["Sr", "2a", 0, 0, 0], ["Ti", "2c", 0, 0, 0.5], ["Ti", "2d", 0, 0.5, 0.5], ["Ti", "4f", 0.25, 0.25, 0.5], ["O", "4i", 0.2201, 0, 0.6626], ["O", "4i", 0.2681, 0, 0.3236], ["O", "8j", 0.0346, 0.2509, 0.3248]], "relaxed_in": "r²SCAN+U (U = 1.4 eV on Ti)", "starting_structure": "a calculated one from the Alexandria database"}, "values": {"refractive_index_at_long_wavelengths": 2.17, "electronic_permittivity": 4.72, "refractive_index_at_589_nm": 2.3, "refractive_index_at_589_nm_by_polarisation": {"nearly perpendicular to the ab plane": 1.88, "along b": 2.28, "at 3° from a": 2.73}, "birefringence_at_long_wavelengths": 0.506, "birefringence_at_589_nm": 0.851, "abbe_number": null, "onset_of_direct_absorption_at_1_per_μm_eV": 1.64, "onset_above_band_gap_eV": 0.29, "onset_of_direct_absorption_at_10_per_μm_eV": 1.7, "direct_absorption_at_589_nm_per_μm": 12, "efficiency_of_an_ideal_solar_cell_0.5_μm_thick_by_direct_absorption_percent": 22.0}, "ground_state": {"method": "r²SCAN+U", "program": "dft", "energy_above_hull_meV_per_atom": 89, "magnetic_order": "antiferromagnetic", "kind_of_order_is_decided_in_this_method": false}, "notes_on_the_results": {"notes": ["Every transition is moved up by 0.70 eV, which makes the least direct gap 1.62 eV, as in HSE06. The band gap in HSE06 is 1.34 eV, and without phonons nothing is absorbed between the two.", "The transition across r²SCAN+U's least direct gap is weak: its Kane energy 2|p|²/m is 0.03 eV, as a mean over polarisations. No transition at that point up to 3.0 eV higher has a mean Kane energy of 1 eV. But absorption is strong just above that gap, so the transition across the least direct gap doesn't describe the edge.", "Some polarisation reaches 1 per μm at 1.62 eV, and at 1.73 eV all of them do, a spread of 0.11 eV. The first polarisation lies along b and the last perpendicular to the ab plane, 90° apart.", "Up to 9 eV, the mean ε₂, smoothed by 0.1 eV, has peaks of 3.5 at 1.8 eV and 3.3 at 5.5 eV.", "Light of 589 nm lies above the direct gap, so the index there is the real part of a complex one, which we haven't tested and which can change fast with the wavelength. The mean index doesn't rise from 656 nm to 486, where it is 2.14 and 1.85, so it has no Abbe number.", "Sunlight (AM1.5G) offers 34.9 mA/cm² above the band gap of 1.34 eV, of which a film 500 nm thick on a mirror, with no reflection at its front, absorbs 23.0 by direct transitions. With only the radiative loss of a perfect absorber with that gap, a film's efficiency would be 22.0%.", "The remaining notes are on the crystal's structure and ground state.", "The crystal's relaxation began in space group R-3m with 13 atoms in the primitive cell, and didn't keep that symmetry.", "The magnetic order is undecided, since the states that were compared may fill their orbitals differently.", "Against the structure on which the magnetic orders were first compared, the lowest one's relaxation strains the crystal by up to 1.6% and shifts atoms by up to 0.10 Å."]}, "run_times": {"this_property": ["HSE06 single point with band energies (26 atoms, 18 k-points, bands at 8 k-points, spin-polarised): 83 s on 16 vCPUs (AMD EPYC).", "r²SCAN+U single point with independent-particle optics (26 atoms, 128 k-points, 235 bands, k·p interpolation between the k-points, spin-polarised): 3.5 min on 16 vCPUs (AMD EPYC).", "r²SCAN+U single point with independent-particle optics (26 atoms, 128 k-points, 1 k-point for the optics, 84 empty bands, spin-polarised): 2.6 min on 16 vCPUs (AMD EPYC).", "Together these used 2.0 vCPU-hours."]}}